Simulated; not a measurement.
{"title": "Selective deposition: HfCl₄ [hafnium tetrachloride] on a layer of the inhibitor Hthd [2,2,6,6-tetramethyl-3,5-heptanedione (enol)] on amorphous HfO₂ with 6.7 OH per nm²", "layer": {"each_molecule_binds_by": "Hthd + OH* → C₁₁H₁₉O₂* + H₂O", "molecules_in_the_full_cell": 2, "molecules_per_nm2": 1.7, "note": "The layer is taken as given here, whether or not it would form and last at a process's temperature."}, "notation": "A star marks what is bound to the surface, and an inhibitor's group is written as its formula in square brackets.", "series": [{"series": "Selective deposition: HfCl₄ [hafnium tetrachloride] on a layer of Hthd [2,2,6,6-tetramethyl-3,5-heptanedione (enol)] on each surface", "what_changes": "the surface"}, {"series": "Selective deposition: each precursor on a layer of Hthd [2,2,6,6-tetramethyl-3,5-heptanedione (enol)] on amorphous HfO₂ with 6.7 OH per nm²", "what_changes": "the precursor"}, {"series": "Selective deposition: HfCl₄ [hafnium tetrachloride] on a layer of each inhibitor on amorphous HfO₂ with 6.7 OH per nm²", "what_changes": "the inhibitor"}], "method": {"slab": "The slab was cut from a glass that the learned potential PET-MAD-S 1.6 quenched from the melt, and that r²SCAN+rVV10 relaxed to zero stress. Its lower part is held, and carries three split water molecules. That potential placed the water, and annealed the slab, and r²SCAN+rVV10 then chose among several forms. Learned potentials proposed the layer's packing. For this record DFT relaxed all but the 49 held atoms of the slab's 165 (Hf₂₈C₂₂H₅₀O₆₅), in a periodic cell of 11.05 by 10.82 Å at 92° (1.19 nm²) that is 32.5 Å high. Those atoms and that height are the full layer's.", "dft": "Plane-wave PAW DFT, with a cutoff of 540 eV (around which the plane waves fade out), the Γ point alone, Gaussian smearing of 0.01 eV and a dipole correction. Each gas is one molecule in a box, at the same cutoff. Structures were converged on r²SCAN+rVV10's own forces, to 0.05 eV/Å, or at worst 0.1, unless a doubt says otherwise, by our optimiser, in which a learned potential only chooses the next point. Each energy is then a single point with a search for lower electronic states, magnetic ones included. The values in HSE06-D3(BJ), optB88-vdW, rev-vdW-DF2 and ωB97M-V are such single points on r²SCAN+rVV10's structures, and not those methods' own minima or saddles.", "search": "The structures were proposed by the potential PET-MAD (PET-MAD-S 1.6, learned from r²SCAN without spin), with D3(BJ) added. For binding, the whole precursor was dropped on the layer from up to 32 starts, and the lowest were briefly annealed with the layer. A reaction's own start counts as bound too, unless the potential's way in to it has a hump that would hinder it. A lower start behind such a hump is noted, or listed as a reaction if it binds by over 1.8 eV. Each search's energies count from the lowest, in DFT, of a few forms of the layer alone, among them any lower one that it had itself made. These reactions were searched, unless a note says otherwise: the sort that is fastest on the clean face and up to two others, at the roomiest places that the layer leaves, and the likeliest of a few sorts of attack on the inhibitor. For each, the precursor was lowered into the layer from up to 32 starts, held with its bonds half made, and annealed. The lowest structures were climbed to saddles, or scanned along those bonds. Where the top was low, the precursor was also drawn back out by stages, to look for a higher point on its way in. DFT then converged the best path's top and its products, but didn't follow the path between them. A saddle has a negative curvature in DFT along the reacting bonds, and may have soft unstable motions besides. Where none was reached, the top is a structure that springs held, without the springs' energy, which can lie above or below the true saddle. Where the way in has a top too, the values are for the one whose free energy at 500 K is estimated to be higher, and each rate takes whichever is higher by its own method and temperature. A second learned potential also annealed some of the best structures, and its structure is used where DFT found that clearly lower. A lower pose or path, or another reaction altogether, may exist.", "warnings": "The optimiser's points go through the program's interface for dynamics, which can warn of a trajectory's energy whenever the search jumps to an unrelated structure. A real change of electronic state at a given structure shows against its single point, and is then listed as a doubt.", "states": "All of these are r²SCAN+rVV10's, unless a key names another method. An atom's number is its place in the cell, and a bonded neighbour is any atom within about 1.3 times the sum of the covalent radii, which at a saddle can be a mere contact. Energies count from the surface before the step, with any arriving gas far away. A slab's gap and edges are those of the whole thin slab at its k-points, surface states and underside included, so they aren't the material's own. The dipole is the whole cell's, and is positive where its positive end is on top. The room above a site is the mean distance to the inhibitors' nearest heavy atom from points 1.5, 3 and 4.5 Å above it, each counted up to 6 Å. Positions are those of the precursor and the atoms that hold it, with the vacuum along +z.", "rates": "Rates are by transition-state theory, from each named method's energies on r²SCAN+rVV10's structures, with a value for each temperature. The spread is the range of the methods' logarithms. rev-vdW-DF2 and optB88-vdW are close kin, so their agreement shows little. Gases are ideal, with their translation, rigid rotation, symmetry number and spin. Vibrations from the clean face are r²SCAN+rVV10's harmonic ones for the same sort of state without the inhibitor, so they leave out any entropy that crowding takes. Estimated vibrations come from a rule of ours, which turns a gas's rigid motions into soft vibrations and is fitted to calculated ones, so their prefactors are only typical ones. On 919 calculated states, most of them outside that fit, it misses the free energy's thermal part by 12% on average (about 13-fold in a rate at 280 °C), and by far more with bulky ligands, so it's shifted to match a like calculated state where there is one. Every site is taken to cover 0.2 nm², to match the calculated one, to ignore its neighbours and to trap each molecule that strikes it while it's empty. Desorption follows from that by detailed balance. “At once” marks a constant over kT/h, about 10¹³ s⁻¹, where this theory fails and no spread is given. A reaction's rate is how fast an unreacted site is converted for good, if that were its only reaction. A product can fall back until its by-product leaves, or until a further step uses it up, which is assumed to take a second. Only the time that a site spends unreacted is counted, so a rate can exceed that step's. The rate includes the wait for a molecule, so it can't exceed the collisions, and methods that all reach that limit may still differ on the barrier. Tunnelling, other conformers and a weakly bound molecule's free gliding are left out, so the spread isn't the whole error. These are single steps on an ideal face, and not rates of growth."}, "known_errors": ["This method's transition states missed our check against measurements: r²SCAN+rVV10 put 18 of 19, mostly of small molecules on silicon and metals, lower against the gas than experiments do, and was off by 0.38 eV on average (76% of their mean size, or 3.7 decades in a rate at 250 °C), and rev-vdW-DF2 by 0.30 eV (59%). A second check judged r²SCAN+rVV10's mean errors by pass marks that we fixed beforehand. Its measurements are mostly of small molecules, and its desorptions mostly of weakly bound ones, near 200 K. The 55 free-energy barriers to desorption from metals were 22% off, mostly too high, which passes, but is no better than guessing one value for all (rev-vdW-DF2 was 30% off, mostly too low, and misses). Without Au and Ag r²SCAN+rVV10's error is 32%, which would miss. The 31 on bare oxides and graphite were 18% off, which passes (rev-vdW-DF2 was 29% off, and misses). The 20 prefactors of desorption were 1.5 decades off, mostly too high, which only just passes, but is no better than guessing one value for all. The 16 free-energy barriers to a first reaction on metals were 26% off, mostly too low, which misses (rev-vdW-DF2 was 26% off, mostly too low, and misses). The 14 free-energy barriers to a layer's decomposition on metals were 51% off, mostly too high, which misses, and is no better than guessing one value for all (rev-vdW-DF2 was 50% off, and misses). The worst was four times too high, in a perfect layer that left its fragments no free site, and 3 more layers gave no value. The 10 chances that a precursor reacts at a collision were 4.2 decades off, too high in 8, which misses, and is no better than guessing one value for all (rev-vdW-DF2 was 4.0 decades off, too high in 8, and misses). About half of those references are our estimates from the dose that saturates a face, whereas the calculation is for its best site. The 12 chances that H₂ or CH₄ reacts at a collision with a metal were 1.6 decades off, too high in 12, which passes (rev-vdW-DF2 was 1.0 decades off, too high in 10, and passes). The 43 full layers' densities were 27% off, which misses. On metals the outcome was right for 42 of 43 molecules that react on heating, and 18 of 27 that leave whole, which misses. Another 5 of its slowest cases hadn't ended. No rate was checked for a precursor of Mo, Ru or Hf, on a native oxide, or for any precursor on a layer.", "The layer is one packing in a small periodic cell, on an ideal slab, and a missing molecule repeats in every cell. A real layer has a range of gaps, and boundaries and dirt, and can spread aside to make room. A co-reactant can also change it, as by hydrolysing a silane's remaining ligands. So these numbers don't say whether a real film grows. No barrier in a layer has been checked against a measurement.", "Forty cases on layers were searched again, from another seed and with twice the effort. In r²SCAN+rVV10, 76 bound states moved by 0.06 eV on average (5% of the binding), and three were lower by 0.2 to 0.9 eV. 126 reactions' tops moved by 0.15 eV (13% of their mean distance from the gas's level): 12 were lower by 0.2 to 1.3 eV, and 14 higher by 0.2 to 1.0. So the fastest rate at 250 °C moved over a hundredfold on 17 of 75 faces. Both searches share their potentials and their rules for sites, and can miss the same path.", "Outside the rates, energies are electronic ones, extrapolated to no smearing, with no zero-point, thermal or entropy terms and no spin–orbit coupling. They hold for this slab and coverage, and the slab's size wasn't varied for this case.", "These are calculated steps on ideal slabs, and no forecast of whether or where a film grows, even where the methods agree. A rule that we built on such steps called 22 of 50 published cases of selective deposition rightly (44%), where always saying “no selectivity” gets 25."], "doubts": ["This is one patch of 1.2 nm² of one glass, whose sites differ from each other and from other patches'."], "on_the_full_layer": {"the_layer_alone": {"room_above_the_roomiest_site_Å": 3.2, "gap_eV": {"r²SCAN+rVV10": 2.65, "HSE06-D3(BJ)": 3.71}, "band_edges_from_the_vacuum_eV": {"r²SCAN+rVV10": {"highest_filled": -4.68, "lowest_empty": -2.02}, "HSE06-D3(BJ)": {"highest_filled": -5.32, "lowest_empty": -1.62}}, "dipole_e_Å": 1.25}, "binding": {"value": {"quantity": "adsorption energy of the whole precursor, which is negative where it binds", "eV": {"r²SCAN+rVV10": -0.43, "HSE06-D3(BJ)": -0.6, "optB88-vdW": -0.59, "rev-vdW-DF2": -0.35, "ωB97M-V": -0.54}, "agreement": "The slab's 5 methods with dispersion agree on the sign, and span 0.25 eV, or 58% of r²SCAN+rVV10's value."}, "held_by": "no bond or hydrogen bond, going by distances", "shortest_distances_Å": {"its Hf to an inhibitor's H": 3.09}, "height_of_its_Hf_above_the_undisturbed_layer's_highest_heavy_atom_Å": -0.1, "bader_charge_of_the_bound_molecule_e": 0.0}, "reactions": [{"sort": "exchange of its Cl with the face's O–H", "equation": "O–H* + HfCl₄ → O–HfCl₃* + HCl", "outcome": "DFT converged a saddle.", "doubts": ["Some of these results are doubtful; see the notes after them."], "values": [{"quantity": "energy of the saddle, from the layer and the gas apart", "eV": {"r²SCAN+rVV10": 0.6, "HSE06-D3(BJ)": 0.43, "optB88-vdW": 0.38, "rev-vdW-DF2": 0.69, "ωB97M-V": 0.43}, "agreement": "The slab's 5 methods with dispersion agree on the sign, and span 0.31 eV, or 52% of r²SCAN+rVV10's value."}, {"quantity": "barrier, from the bound precursor to the saddle", "eV": {"r²SCAN+rVV10": 1.03, "HSE06-D3(BJ)": 1.03, "optB88-vdW": 0.97, "rev-vdW-DF2": 1.04, "ωB97M-V": 0.98}, "agreement": "The slab's 5 methods with dispersion span 0.07 eV, or 7% of r²SCAN+rVV10's value."}, {"quantity": "that top less the same reaction's on the clean face, each from its own reactants apart, in its own cell and at its own best site, which needn't be the same one", "eV": {"r²SCAN+rVV10": 2.24, "HSE06-D3(BJ)": 2.2, "optB88-vdW": 1.87, "rev-vdW-DF2": 2.01, "ωB97M-V": 2.04}, "agreement": "The slab's 5 methods with dispersion agree on the sign, and span 0.37 eV, or 17% of r²SCAN+rVV10's value."}, {"quantity": "reaction energy with its last product in the gas, from the layer and the gas apart", "eV": {"r²SCAN+rVV10": 0.84, "HSE06-D3(BJ)": 0.63, "optB88-vdW": 0.6, "rev-vdW-DF2": 0.83, "ωB97M-V": 0.69}, "agreement": "The slab's 5 methods with dispersion agree on the sign, and span 0.24 eV, or 29% of r²SCAN+rVV10's value."}], "states": [{"state": "the reaction's top", "energy_eV": 0.6, "lengths_Å": {"H95–Cl167": 1.3, "Hf166–O94": 1.88, "O94–H95": 2.0, "Hf166–Cl167": 3.78}, "height_of_its_Hf_above_the_undisturbed_layer's_highest_heavy_atom_Å": -1.8, "other_changes_among_the_surface's_own_bonds": "Hf79–O81 and Hf84–O94 parted", "bonded_neighbours_Å": {"O94": "Hf166 1.88, Hf55 2.08", "H95": "Cl167 1.30", "Hf166": "O94 1.88, Cl169 2.34, Cl168 2.34, Cl170 2.34", "Cl167": "H95 1.30"}, "bader_charges_e": {"O94": -1.26, "H95": 0.35, "Hf166": 2.45, "Cl167": -0.37}, "gap_eV": {"r²SCAN+rVV10": 3.35, "HSE06-D3(BJ)": 4.24}, "dipole_e_Å": 0.29}, {"state": "the surface without what leaves", "energy_eV": 0.84, "lengths_Å": {"Hf166–O94": 1.87}, "height_of_its_Hf_above_the_undisturbed_layer's_highest_heavy_atom_Å": -1.9, "other_changes_among_the_surface's_own_bonds": "Hf79–O81 and Hf84–O94 parted", "bonded_neighbours_Å": {"O94": "Hf166 1.87, Hf55 2.08", "Hf166": "O94 1.87, Cl169 2.34, Cl168 2.35, Cl170 2.36"}, "bader_charges_e": {"O94": -1.25, "Hf166": 2.45}, "gap_eV": {"r²SCAN+rVV10": 3.44, "HSE06-D3(BJ)": 4.29}, "dipole_e_Å": 0.24}], "notes_on_the_results": {"doubts": ["Its saddle wasn't followed down to the reactants and the products.", "In DFT its products didn't keep the equation's bonds while they lay together on the surface, so only their energy apart is given.", "The search drew one of the face's own O atoms 2.0 Å up, and the energies include that. No barrier to that was calculated."]}}, {"sort": "scission of its Hf–Cl bond", "equation": "HfCl₄ → HfCl₃* + Cl*"}, {"sort": "an attack at the O that anchors the inhibitor, with a ligand going to the face's Hf", "equation": "[C₁₁H₁₉O₂]* + HfCl₄ → Cl* + [C₁₁H₁₉O₂]HfCl₃*"}], "rates": {"celsius": [150, 250, 350], "gas_pressure_Pa": 10, "log10_collisions_with_a_site_per_second": [4.2, 4.1, 4.1], "the_whole_molecule": {"vibrations": "estimated", "entropy_of_adsorption_J_per_mol_K_at_250_C_and_1_bar": -164, "desorption": {"log10_rate_constant_per_second": {"r²SCAN+rVV10": [12.6, "at once", "at once"], "rev-vdW-DF2": ["at once", "at once", "at once"], "optB88-vdW": [10.8, 11.9, 12.6], "HSE06-D3(BJ)": [10.7, 11.8, 12.6], "ωB97M-V": [11.3, 12.3, 13.0]}}, "log10_share_of_sites_taken_if_it_did_not_react": {"r²SCAN+rVV10": [-8.5, -9.3, -9.8], "rev-vdW-DF2": [-9.5, -10.1, -10.5], "optB88-vdW": [-6.6, -7.8, -8.5], "HSE06-D3(BJ)": [-6.6, -7.7, -8.5], "ωB97M-V": [-7.2, -8.2, -8.9], "spread": [2.9, 2.4, 2.0]}}, "reactions": [{"equation": "O–H* + HfCl₄ → O–HfCl₃* + HCl", "vibrations": "from the clean face and estimated", "over_its_transition_state_from_the_bound_molecule": {"log10_prefactor_per_second_at_250_C": 11.4, "log10_rate_constant_per_second": {"r²SCAN+rVV10": [0.3, 2.4, 3.9], "rev-vdW-DF2": [0.3, 2.4, 3.8], "optB88-vdW": [1.1, 3.1, 4.4], "HSE06-D3(BJ)": [0.4, 2.5, 3.9], "ωB97M-V": [1.0, 3.0, 4.3], "spread": [0.8, 0.7, 0.6]}}, "log10_rate_per_site_per_second_if_it_were_the_only_reaction": {"r²SCAN+rVV10": [-8.2, -6.9, -5.9], "rev-vdW-DF2": [-9.2, -7.7, -6.7], "optB88-vdW": [-5.6, -4.7, -4.1], "HSE06-D3(BJ)": [-6.2, -5.2, -4.6], "ωB97M-V": [-6.3, -5.3, -4.6], "spread": [3.6, 3.0, 2.6]}}, {"equation": "HfCl₄ → HfCl₃* + Cl*"}, {"equation": "[C₁₁H₁₉O₂]* + HfCl₄ → Cl* + [C₁₁H₁₉O₂]HfCl₃*, where the inhibitor's group is in square brackets", "note": "By r²SCAN+rVV10 at 150 °C its product mostly falls back, so its rate rests on the assumed further step, and would be higher if that is quicker.", "vibrations": "estimated", "over_its_transition_state_from_the_bound_molecule": {"log10_prefactor_per_second_at_250_C": 11.4, "arrhenius_activation_energy_eV_at_250_C": {"r²SCAN+rVV10": 0.17, "rev-vdW-DF2": 0.49, "optB88-vdW": 0.41, "HSE06-D3(BJ)": 0.16}, "log10_rate_constant_per_second": {"r²SCAN+rVV10": [9.4, 9.8, 10.0], "rev-vdW-DF2": [5.5, 6.6, 7.4], "optB88-vdW": [6.5, 7.5, 8.1], "HSE06-D3(BJ)": [9.5, 9.9, 10.1], "ωB97M-V": [12.6, 12.4, 12.2], "spread": [7.1, 5.8, 4.8]}}, "log10_reverse_rate_constant_per_second": {"r²SCAN+rVV10": [2.2, 4.2, 5.4], "rev-vdW-DF2": [2.8, 4.6, 5.8], "optB88-vdW": [2.9, 4.7, 5.9], "HSE06-D3(BJ)": [1.6, 3.6, 5.0], "ωB97M-V": [2.5, 4.4, 5.7], "spread": [1.3, 1.1, 0.9]}, "log10_rate_of_first_reaching_its_product_per_site_per_second": {"r²SCAN+rVV10": [0.9, 0.5, 0.2], "rev-vdW-DF2": [-4.0, -3.5, -3.1], "optB88-vdW": [-0.1, -0.3, -0.4], "HSE06-D3(BJ)": [2.9, 2.1, 1.6], "ωB97M-V": [4.1, 3.8, 3.2], "spread": [8.1, 7.3, 6.3]}, "log10_rate_per_site_per_second_if_it_were_the_only_reaction": {"r²SCAN+rVV10": [-1.4, -3.7, -5.2], "rev-vdW-DF2": [-6.8, -8.1, -8.9], "optB88-vdW": [-2.9, -5.0, -6.3], "HSE06-D3(BJ)": [1.3, -1.5, -3.4], "ωB97M-V": [2.9, -0.2, -2.3], "spread": [9.7, 7.9, 6.6]}}]}}, "on_the_layer_with_one_molecule_missing": {"the_layer_alone": {"room_above_the_roomiest_site_Å": 5.1, "gap_eV": {"r²SCAN+rVV10": 2.8, "HSE06-D3(BJ)": 3.85}, "band_edges_from_the_vacuum_eV": {"r²SCAN+rVV10": {"highest_filled": -5.02, "lowest_empty": -2.22}, "HSE06-D3(BJ)": {"highest_filled": -5.68, "lowest_empty": -1.83}}, "dipole_e_Å": 0.99}, "binding": {"value": {"quantity": "adsorption energy of the whole precursor, which is negative where it binds", "eV": {"r²SCAN+rVV10": -2.67, "HSE06-D3(BJ)": -3.01, "optB88-vdW": -2.49, "rev-vdW-DF2": -2.17, "ωB97M-V": -2.96}, "agreement": "The slab's 5 methods with dispersion agree on the sign, and span 0.84 eV, or 31% of r²SCAN+rVV10's value."}, "held_by": "bonding of its Hf to the face's O, bonding of its Cl to the face's Hf and hydrogen bonding of its Cl to the face's H", "shortest_distances_Å": {"its Cl to the face's Hf": 2.7, "its Hf to the face's O": 2.08}, "height_of_its_Hf_above_the_undisturbed_layer's_highest_heavy_atom_Å": -4.9, "bader_charge_of_the_bound_molecule_e": -0.2}, "reactions": [{"sort": "exchange of its Cl with the face's O–H", "equation": "O–H* + HfCl₄ → O–HfCl₃* + HCl", "outcome": "DFT converged a saddle. On the way in between the inhibitors, the potential found no hump that lay above both its own top of the reaction and a level 1.1 eV under the gas.", "doubts": ["Some of these results are doubtful; see the notes after them."], "values": [{"quantity": "energy of the saddle, from the layer and the gas apart", "eV": {"r²SCAN+rVV10": -1.9, "HSE06-D3(BJ)": -2.17, "optB88-vdW": -1.92, "rev-vdW-DF2": -1.61, "ωB97M-V": -2.16}, "agreement": "The slab's 5 methods with dispersion agree on the sign, and span 0.56 eV, or 29% of r²SCAN+rVV10's value."}, {"quantity": "barrier, from the bound precursor to the saddle", "eV": {"r²SCAN+rVV10": 0.77, "HSE06-D3(BJ)": 0.84, "optB88-vdW": 0.57, "rev-vdW-DF2": 0.56, "ωB97M-V": 0.8}, "agreement": "The slab's 5 methods with dispersion span 0.28 eV, or 36% of r²SCAN+rVV10's value."}, {"quantity": "that top less the same reaction's on the clean face, each from its own reactants apart, in its own cell and at its own best site, which needn't be the same one", "eV": {"r²SCAN+rVV10": -0.25, "HSE06-D3(BJ)": -0.41, "optB88-vdW": -0.43, "rev-vdW-DF2": -0.3, "ωB97M-V": -0.55}, "agreement": "The slab's 5 methods with dispersion agree on the sign, and span 0.30 eV, or 120% of r²SCAN+rVV10's value."}, {"quantity": "reaction energy with its last product in the gas, from the layer and the gas apart", "eV": {"r²SCAN+rVV10": -1.39, "HSE06-D3(BJ)": -1.66, "optB88-vdW": -1.39, "rev-vdW-DF2": -1.14, "ωB97M-V": -1.68}, "agreement": "The slab's 5 methods with dispersion agree on the sign, and span 0.54 eV, or 39% of r²SCAN+rVV10's value."}], "states": [{"state": "the reaction's top", "energy_eV": -1.9, "lengths_Å": {"H96–Cl138": 1.31, "Hf136–O82": 2.07, "O82–H96": 2.21, "Hf136–Cl138": 4.36}, "height_of_its_Hf_above_the_undisturbed_layer's_highest_heavy_atom_Å": -5.0, "bonded_neighbours_Å": {"O82": "Hf136 2.07, Hf64 2.19, Hf74 2.22", "H96": "Cl138 1.31", "Hf136": "O82 2.07, O75 2.16, O83 2.33, Cl139 2.43, Cl137 2.46, Cl140 2.52", "Cl138": "H96 1.31"}, "bader_charges_e": {"O82": -1.33, "H96": 0.37, "Hf136": 2.58, "Cl138": -0.38}, "gap_eV": {"r²SCAN+rVV10": 3.61, "HSE06-D3(BJ)": 4.46}, "dipole_e_Å": 0.19}, {"state": "the surface without what leaves", "energy_eV": -1.39, "lengths_Å": {"Hf136–O82": 2.06}, "height_of_its_Hf_above_the_undisturbed_layer's_highest_heavy_atom_Å": -5.0, "bonded_neighbours_Å": {"O82": "Hf136 2.06, Hf64 2.15, Hf74 2.19", "Hf136": "O82 2.06, O75 2.18, O83 2.33, Cl137 2.42, Cl139 2.44, Cl140 2.53"}, "bader_charges_e": {"O82": -1.32, "Hf136": 2.57}, "gap_eV": {"r²SCAN+rVV10": 3.46, "HSE06-D3(BJ)": 4.51}, "dipole_e_Å": 0.2}], "positions_Å": {"the reaction's top": "Hf64 2.35 10.02 14.61; Hf74 4.34 12.31 15.99; O75 1.11 11.90 15.18; Hf79 1.52 14.17 15.14; O82 2.81 10.80 16.60; O83 1.02 8.88 15.94; H96 3.45 10.03 18.57; Hf136 0.80 10.91 17.08; Cl137 1.77 11.65 19.21; Cl138 4.22 9.12 19.10; Cl139 -0.71 9.48 18.33; Cl140 -0.51 13.06 17.27"}, "notes_on_the_results": {"doubts": ["Its saddle wasn't followed down to the reactants and the products.", "In the learned potential its products didn't keep the equation's bonds while they lay together on the surface, so only their energy apart is given."]}}, {"sort": "scission of its Hf–Cl bond", "equation": "HfCl₄ → HfCl₃* + Cl*", "outcome": "DFT converged a saddle, which in the learned potential leads from the whole precursor to the products. On the way in between the inhibitors, the potential found no hump that lay above both its own top of the reaction and a level 1.1 eV under the gas.", "values": [{"quantity": "energy of the saddle, from the layer and the gas apart", "eV": {"r²SCAN+rVV10": -2.31, "HSE06-D3(BJ)": -2.62, "optB88-vdW": -2.22, "rev-vdW-DF2": -1.88, "ωB97M-V": -2.58}, "agreement": "The slab's 5 methods with dispersion agree on the sign, and span 0.74 eV, or 32% of r²SCAN+rVV10's value."}, {"quantity": "barrier, from the bound precursor to the saddle", "eV": {"r²SCAN+rVV10": 0.36, "HSE06-D3(BJ)": 0.39, "optB88-vdW": 0.27, "rev-vdW-DF2": 0.29, "ωB97M-V": 0.38}, "agreement": "The slab's 5 methods with dispersion span 0.12 eV, or 33% of r²SCAN+rVV10's value."}, {"quantity": "that top less the same reaction's on the clean face, each from its own reactants apart, in its own cell and at its own best site, which needn't be the same one", "eV": {"r²SCAN+rVV10": -0.04, "HSE06-D3(BJ)": -0.25, "optB88-vdW": -0.22, "rev-vdW-DF2": -0.12, "ωB97M-V": -0.03}, "agreement": "The slab's 5 methods with dispersion agree on the sign, and span 0.22 eV, about a value near zero."}, {"quantity": "reaction energy with all the products on the surface, from the layer and the gas apart", "eV": {"r²SCAN+rVV10": -2.83, "HSE06-D3(BJ)": -3.11, "optB88-vdW": -2.75, "rev-vdW-DF2": -2.41, "ωB97M-V": -3.16}, "agreement": "The slab's 5 methods with dispersion agree on the sign, and span 0.75 eV, or 27% of r²SCAN+rVV10's value."}], "states": [{"state": "the reaction's top", "energy_eV": -2.31, "lengths_Å": {"Hf136–O75": 3.06, "Cl137–Hf73": 4.54, "Hf136–Cl137": 2.49}, "height_of_its_Hf_above_the_undisturbed_layer's_highest_heavy_atom_Å": -4.6, "bonded_neighbours_Å": {"Hf73": "O59 1.96, O63 2.04, O77 2.07, O66 2.17, O67 2.24, O76 2.34, Cl139 2.98", "O75": "Hf60 2.12, Hf79 2.21, Hf64 2.21", "Hf136": "O76 1.98, Cl138 2.38, Cl139 2.40, Cl140 2.44, Cl137 2.49", "Cl137": "Hf136 2.49, Hf79 2.94"}, "bader_charges_e": {"Hf73": 2.69, "O75": -1.38, "Hf136": 2.52, "Cl137": -0.7}, "gap_eV": {"r²SCAN+rVV10": 3.42, "HSE06-D3(BJ)": 4.49}, "dipole_e_Å": 0.45}, {"state": "the products on the surface", "energy_eV": -2.83, "lengths_Å": {"Hf136–O75": 2.28, "Cl137–Hf73": 2.51, "Hf136–Cl137": 4.01}, "height_of_its_Hf_above_the_undisturbed_layer's_highest_heavy_atom_Å": -5.0, "bonded_neighbours_Å": {"Hf73": "O63 2.06, O59 2.08, O77 2.12, O66 2.26, O76 2.30, O67 2.34, Cl137 2.51", "O75": "Hf60 2.16, Hf136 2.28, Hf79 2.34, Hf64 2.35", "Hf136": "O83 2.13, O75 2.28, O76 2.30, O82 2.38, Cl140 2.42, Cl139 2.43, Cl138 2.56", "Cl137": "Hf73 2.51"}, "bader_charges_e": {"Hf73": 2.71, "O75": -1.39, "Hf136": 2.6, "Cl137": -0.73}, "gap_eV": {"r²SCAN+rVV10": 3.52, "HSE06-D3(BJ)": 4.43}, "dipole_e_Å": 0.02}]}, {"sort": "an attack at the O that anchors the inhibitor, with a ligand going to the face's Hf", "equation": "[C₁₁H₁₉O₂]* + HfCl₄ → Cl* + [C₁₁H₁₉O₂]HfCl₃*", "outcome": "Its products didn't keep their bonds as DFT relaxed them."}], "rates": {"celsius": [150, 250, 350], "gas_pressure_Pa": 10, "log10_collisions_with_a_site_per_second": [4.2, 4.1, 4.1], "the_whole_molecule": {"vibrations": "estimated", "entropy_of_adsorption_J_per_mol_K_at_250_C_and_1_bar": -197, "desorption": {"log10_prefactor_per_second_at_250_C": 18.2, "arrhenius_activation_energy_eV_at_250_C": {"r²SCAN+rVV10": 2.65, "rev-vdW-DF2": 2.16, "optB88-vdW": 2.48, "HSE06-D3(BJ)": 2.99, "ωB97M-V": 2.94}, "log10_rate_constant_per_second": {"r²SCAN+rVV10": [-13.4, -7.4, -3.3], "rev-vdW-DF2": [-7.5, -2.6, 0.8], "optB88-vdW": [-11.3, -5.7, -1.8], "HSE06-D3(BJ)": [-17.5, -10.6, -6.0], "ωB97M-V": [-16.8, -10.1, -5.6], "spread": [10.0, 8.0, 6.8]}}, "log10_share_of_sites_taken_if_it_did_not_react": {"r²SCAN+rVV10": [0.0, 0.0, 0.0], "rev-vdW-DF2": [0.0, 0.0, 0.0], "optB88-vdW": [0.0, 0.0, 0.0], "HSE06-D3(BJ)": [0.0, 0.0, 0.0], "ωB97M-V": [0.0, 0.0, 0.0], "spread": [0.0, 0.0, 0.0]}}, "reactions": [{"equation": "O–H* + HfCl₄ → O–HfCl₃* + HCl", "vibrations": "from the clean face and estimated", "over_its_transition_state_from_the_bound_molecule": {"log10_prefactor_per_second_at_250_C": 13.1, "arrhenius_activation_energy_eV_at_250_C": {"r²SCAN+rVV10": 0.77, "rev-vdW-DF2": 0.55, "optB88-vdW": 0.57, "HSE06-D3(BJ)": 0.83, "ωB97M-V": 0.79}, "log10_rate_constant_per_second": {"r²SCAN+rVV10": [4.0, 5.7, 6.9], "rev-vdW-DF2": [6.5, 7.8, 8.7], "optB88-vdW": [6.4, 7.7, 8.5], "HSE06-D3(BJ)": [3.3, 5.2, 6.4], "ωB97M-V": [3.7, 5.5, 6.7], "spread": [3.2, 2.6, 2.3]}}, "log10_chance_that_a_colliding_molecule_reacts_before_it_leaves": {"r²SCAN+rVV10": [0.0, 0.0, 0.0], "rev-vdW-DF2": [0.0, 0.0, 0.0], "optB88-vdW": [0.0, 0.0, 0.0], "HSE06-D3(BJ)": [0.0, 0.0, 0.0], "ωB97M-V": [0.0, 0.0, 0.0], "spread": [0.0, 0.0, 0.0]}, "log10_rate_per_site_per_second_if_it_were_the_only_reaction": {"r²SCAN+rVV10": [1.6, 3.9, 4.1], "rev-vdW-DF2": [4.0, 4.1, 4.1], "optB88-vdW": [3.6, 4.1, 4.1], "HSE06-D3(BJ)": [0.8, 3.6, 4.1], "ωB97M-V": [1.8, 4.0, 4.1], "spread": [3.2, 0.5, 0.0]}}, {"equation": "HfCl₄ → HfCl₃* + Cl*", "note": "By r²SCAN+rVV10 at 150 °C its product mostly falls back, so its rate rests on the assumed further step, and would be higher if that is quicker.", "vibrations": "from the clean face and estimated", "over_its_transition_state_from_the_bound_molecule": {"log10_prefactor_per_second_at_250_C": 12.7, "log10_rate_constant_per_second": {"r²SCAN+rVV10": [6.9, 8.0, 8.7], "rev-vdW-DF2": [7.6, 8.6, 9.3], "optB88-vdW": [7.9, 8.8, 9.4], "HSE06-D3(BJ)": [6.4, 7.6, 8.5], "ωB97M-V": [6.6, 7.8, 8.6], "spread": [1.5, 1.2, 0.9]}}, "log10_rate_per_site_per_second_if_it_were_the_only_reaction": {"r²SCAN+rVV10": [1.3, 1.2, 1.2], "rev-vdW-DF2": [2.2, 1.9, 1.8], "optB88-vdW": [2.5, 2.2, 2.0], "HSE06-D3(BJ)": [0.6, 0.7, 0.7], "ωB97M-V": [1.8, 1.6, 1.5], "spread": [1.9, 1.5, 1.3]}}]}}, "run_times": ["annealing of the layer with the learned potential PET-MAD and D3(BJ), 2 runs (135 to 165 atoms): 494 to 561 s each on 16 vCPUs (AMD EPYC).", "search for the precursor's poses on the layer with the learned potential PET-MAD and D3(BJ), 2 runs (140 to 170 atoms): 558 to 866 s each on 16 vCPUs (AMD EPYC, Intel Xeon).", "search for the precursor's reaction in the layer with the learned potential PET-MAD and D3(BJ), 6 runs (140 to 170 atoms): 2,601 to 5,416 s each on 16 vCPUs (AMD EPYC).", "r²SCAN+rVV10 relaxation of a molecule in the DFT code, with the learned potential PET-MAD choosing the steps, 2 runs (2 to 5 atoms): 15 to 19 s each on 8 vCPUs (AMD EPYC).", "r²SCAN+rVV10 single point of a molecule in the DFT code, with a search for lower electronic states, 2 runs (2 to 5 atoms): 16 to 35 s each on 8 vCPUs (AMD EPYC).", "r²SCAN+rVV10 relaxation, with the learned potential PET-MAD choosing the steps, 16 runs (135 to 170 atoms): 34 to 1,017 s each on 16 vCPUs (AMD EPYC, Intel Xeon).", "anneals by molecular dynamics, and relaxations with a learned potential, and not DFT, 10 runs (140 to 170 atoms): 80 to 208 s each on one shared H100.", "r²SCAN+rVV10 single point, with a search for lower electronic states, 16 runs (135 to 170 atoms): 113 to 554 s each on 16 vCPUs (AMD EPYC, Intel Xeon).", "r²SCAN+rVV10 search for a saddle in the DFT code, with the learned potential PET-MAD choosing the steps, 6 runs (140 to 170 atoms): 75 to 1,424 s each on 16 vCPUs (AMD EPYC, Intel Xeon).", "r²SCAN+rVV10 held relaxation, with the learned potential PET-MAD choosing the steps, 2 runs (170 atoms): 64 to 82 s each on 16 vCPUs (AMD EPYC, Intel Xeon).", "rev-vdW-DF2 single point, with a search for lower electronic states, 2 runs (135 to 165 atoms): 76 to 230 s each on 16 vCPUs (Intel Xeon).", "optB88-vdW single point, with a search for lower electronic states, 2 runs (135 to 165 atoms): 97 to 168 s each on 16 vCPUs (Intel Xeon).", "HSE06-D3(BJ) single point, with a search for lower electronic states, 2 runs (135 to 165 atoms): 724 to 1,172 s each on 16 vCPUs (Intel Xeon).", "ωB97M-V single point, with a search for lower electronic states, 2 runs (135 to 165 atoms): 1,397 to 1,532 s each on 16 vCPUs (AMD EPYC).", "rev-vdW-DF2 single point of a molecule in the DFT code, with a search for lower electronic states, 2 runs (2 to 5 atoms): 15 to 25 s each on 8 vCPUs (AMD EPYC).", "optB88-vdW single point of a molecule in the DFT code, with a search for lower electronic states, 2 runs (2 to 5 atoms): 11 to 25 s each on 8 vCPUs (AMD EPYC).", "HSE06-D3(BJ) single point of a molecule in the DFT code, with a search for lower electronic states, 2 runs (2 to 5 atoms): 14 to 31 s each on 8 vCPUs (AMD EPYC).", "ωB97M-V single point of a molecule in the DFT code, with a search for lower electronic states, 2 runs (2 to 5 atoms): 35 to 54 s each on 8 vCPUs (AMD EPYC).", "rev-vdW-DF2 single points on 9 structures in the DFT code, with a search for lower electronic states (170 atoms): 551 s on 16 vCPUs (AMD EPYC).", "optB88-vdW single points on 9 structures in the DFT code, with a search for lower electronic states (170 atoms): 968 s on 16 vCPUs (Intel Xeon).", "HSE06-D3(BJ) single points on 9 structures in the DFT code, with a search for lower electronic states (170 atoms): 5,964 s on 16 vCPUs (AMD EPYC).", "ωB97M-V single points on 9 structures in the DFT code, with a search for lower electronic states (170 atoms): 18,245 s on 16 vCPUs (AMD EPYC).", "r²SCAN+rVV10 force constants by finite differences in the DFT code, 2 runs (165 to 170 atoms): 475 to 1,221 s each on 16 vCPUs (AMD EPYC).", "r²SCAN+rVV10 force constants by finite differences in the DFT code (5 atoms): 127 s on 8 vCPUs (AMD EPYC).", "rev-vdW-DF2 single points on 5 structures in the DFT code, with a search for lower electronic states (140 atoms): 340 s on 16 vCPUs (AMD EPYC).", "optB88-vdW single points on 5 structures in the DFT code, with a search for lower electronic states (140 atoms): 384 s on 16 vCPUs (AMD EPYC).", "HSE06-D3(BJ) single points on 5 structures in the DFT code, with a search for lower electronic states (140 atoms): 3,704 s on 16 vCPUs (Intel Xeon).", "ωB97M-V single points on 5 structures in the DFT code, with a search for lower electronic states (140 atoms): 12,339 s on 16 vCPUs (AMD EPYC)."]}